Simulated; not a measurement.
{"formula": "Mg5Pd4Al4", "space_group": "I4/m", "property": "relaxed structure and formation energy", "method": {"name": "r²SCAN", "program": "dft", "known_error": "On alloys and other crystals with few anions or none in our tests, it missed measured formation enthalpies by 0.05 eV per atom and volumes by 1.5% on average. Its competing phases and elements may have used any of our builds. Put on one zero, their energies agreed within 0.13 meV per atom in nine of ten, but about one magnetic run in fifty ended in another state."}, "notes": ["A learned potential took the relaxation's first steps, and DFT finished it. No distortion of lower symmetry was looked for, except any that an order of spins or orbitals brings, so the crystal may be unstable against one.", "The hull is built from a list of measured and predicted phases of these elements, in the same method. Most of those were relaxed by a learned potential and then loosely by DFT, which in a few left the potential's cell as it was.", "In our tests the cohesive energies of 22 transition metals missed by 0.4 eV per atom on average, and a compound carries its elements' errors in proportion.", "The states at the Fermi level are averaged over about 0.1 eV.", "A label such as Mg1 counts that element's sites, in the structure's order.", "The formation energy is relative to hcp Mg, fcc Pd (ferromagnetic in r²SCAN, unlike the real metal; the moments lower that metal by about 10 meV per Pd atom) and fcc Al.", "Our list of phases has no other structure of this formula, so none was compared."], "structure": {"cell": {"a": 10.678, "c": 3.927}, "sites": [["Mg", "2a", 0, 0, 0], ["Mg", "8h", 0.2978, 0.3625, 0], ["Pd", "8h", 0.0463, 0.2444, 0], ["Al", "8h", 0.1107, 0.5778, 0]], "relaxed_in": "r²SCAN", "before_relaxation": {"source": "a calculated one from the Alexandria database", "space_group": "I4/m", "cell": {"a": 10.913, "c": 3.852}, "sites": [["Mg", "2a", 0, 0, 0], ["Mg", "8h", 0.2968, 0.3615, 0], ["Pd", "8h", 0.0459, 0.2427, 0], ["Al", "8h", 0.1098, 0.5811, 0]]}}, "values": {"formation_energy_eV_per_atom": -0.561, "energy_above_hull_meV_per_atom": 62, "cohesive_energy_eV_per_atom": 3.59, "band_gap_eV": 0.0, "states_at_fermi_level_per_eV_per_atom": 0.22, "unenhanced_sommerfeld_coefficient_mJ_per_K2_per_mol_of_atoms": 0.52, "density_g_per_cm3": 4.86, "volume_Å3_per_atom": 17.22, "magnetic_order": "none", "dimensions_of_bonding": 3, "is_polar": false, "nearest_neighbours_Å": {"Pd–Al": 2.52, "Mg–Pd": 2.66}, "neighbours": {"Mg1": "4 Pd at 2.66 Å and 8 Mg at 3.27 Å [distorted cuboctahedron]", "Mg2": "5 Pd (2 at 2.81, 2 at 2.82 and 1 at 2.97 Å), 4 Al (1 at 3.00, 1 at 3.05 and 2 at 3.08 Å) and 4 Mg at 3.27 Å", "Pd": "3 Al (2 at 2.52 and 1 at 2.53 Å) and 6 Mg at 2.66 to 2.97 Å", "Al": "3 Pd (2 at 2.52 and 1 at 2.53 Å), 5 Al (4 at 2.83 and 1 at 2.89 Å) and 4 Mg (1 at 3.00, 1 at 3.05 and 2 at 3.08 Å) [distorted cuboctahedron]"}, "shortest_distances_of_other_pairs_Å": {"Pd–Pd": 3.76}, "lowest_mixture_of_other_formulas": [{"formula": "Mg2Pd2Al3", "space_group": "C2/m", "share_of_atoms": 0.538, "formation_energy_eV_per_atom": -0.603, "structure_is_from": "OQMD"}, {"formula": "Mg3Pd2Al", "space_group": "Fd-3m", "share_of_atoms": 0.462, "formation_energy_eV_per_atom": -0.647, "structure_is_by_analogy": true}], "energy_above_that_mixture_meV_per_atom": 62}, "notes_on_the_results": {"notes": ["No lower state came from starting with parallel spins."]}, "run_times": {"relaxation_and_ground_state": ["The learned potential PET-MAD, first guess at the structure, which DFT may not use (13 atoms): 11 s on 4 vCPUs (AMD EPYC).", "r²SCAN single point, 4 runs (13 atoms): from 9 s (160 k-points, light settings) to 20 s (160 k-points, spin-polarised, light settings) on 4 vCPUs (AMD EPYC), summing to 58 s.", "r²SCAN single point (13 atoms, 384 k-points): 8 s on 16 vCPUs (AMD EPYC).", "r²SCAN relaxation, 2 runs (13 atoms): 12 s (160 k-points, 6 steps) and 18 s (384 k-points, 7 steps) on 16 vCPUs (AMD EPYC).", "r²SCAN single point with band energies (13 atoms, 192 k-points, bands at 166 k-points): 11 s on 16 vCPUs (AMD EPYC).", "Together these used 18 vCPU-minutes."]}}